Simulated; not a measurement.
{"formula": "CaLaCrWO6", "space_group": "Pc", "property": "surface energy and band edges", "of": {"face": "(1 0 -1)", "terminations": ["half a plane of O, with 2 O at 0.52 Å, O at 1.25 Å, CaLaCrW at 1.67 Å, O at 2.16 Å and 2 O at 2.78 Å beneath it as cut", "half a plane of O, with O at 0.65 Å, CaLaCrW at 1.13 Å, O at 1.56 Å, 2 O at 2.28 Å and 2 O at 2.78 Å beneath it as cut"]}, "method": {"name": "r²SCAN+U (U = 1 eV on Cr and 3 eV on W) on a slab, with HSE06 for the band edges that are marked so", "program": "dft", "known_error": "Magnets with a gap are untested, and on ten faces of other crystals ionisation energies were on average 0.8 eV too low in r²SCAN and 0.4 eV off in HSE06, and up to 1.7 and 1.1 too low. No slab in those tests had a U."}, "notes": ["The slab was started in the crystal's magnetic order, and no other was tried at the face.", "The band edges are the crystal's own, and leave out the face's states in the gap, which either side may hold.", "The moments are sizes, for each element's outermost atoms, however deep those lie. Each is within a sphere whose radius is about 0.4 of its atom's shortest bond, so a change in that bond at the face changes the value by that alone.", "The cut leaves half of one plane on each side, and a face that ends in a whole plane can have very different values.", "The cut breaks 9.2 Ca–O (2.38 to 2.59 Å), 9.2 La–O (2.42 to 3.14 Å), 6.9 Cr–O (1.98 to 2.02 Å) and 2.3 W–O (2.08 Å) bonds per nm², for the two new faces together.", "The slab's two sides differ, so its energy and stress are their means, and any pair of numbers is in the order of the terminations.", "The slab is bare and stoichiometric. A learned potential (PET-OMat) chose its cut and starting positions, from which r²SCAN+U relaxed it, with its middle held. A reconstruction may have been missed.", "The values leave out spin–orbit coupling.", "The remaining notes are on the crystal's structure and ground state.", "The gap in r²SCAN+U may be too narrow, but a U on Mo or W can also open a gap in a crystal that is really a metal.", "The magnetic orders were compared without spin–orbit coupling, which is strong on W, and can change which is lowest.", "r²SCAN+U can choose the wrong magnetic order, or give one to a crystal that really has none."], "caution": "Some of these results are doubtful; see the notes after them.", "values": {"mean_surface_energy_J_per_m2": 1.43, "ionisation_energy_eV": [4.48, 4.11], "electron_affinity_eV": [3.1, 2.72], "ionisation_energy_hse06_eV": [4.2, 3.94], "electron_affinity_hse06_eV": [2.88, 2.62], "empty_surface_states_below_conduction_bottom_eV": 0.58, "mean_tensile_surface_stress_averaged_over_directions_N_per_m": 0.1, "outer_atoms_move_out_from_slab_middle_A": [{"O": -0.28}, {"O": -0.11}], "moment_within_spheres_of_topmost_atoms_μB": [{"Cr": 2.24, "W": 0.01}, {"Cr": 2.82, "W": 0.99}], "their_moment_within_spheres_in_the_crystal_μB": [{"Cr": 2.33, "W": 0.86}, {"Cr": 2.33, "W": 0.86}]}, "structure": {"cell": {"a": 5.516, "b": 5.611, "c": 9.573, "beta": 125.83}, "sites": [["Ca", "2a", 0, 0.2012, 0], ["La", "2a", 0.4799, 0.288, 0.5045], ["Cr", "2a", 0.7369, 0.2498, 0.2512], ["W", "2a", 0.2386, 0.2502, 0.7524], ["O", "2a", 0.0652, 0.0363, 0.2915], ["O", "2a", 0.3999, 0.4574, 0.2082], ["O", "2a", 0.4893, 0.0309, 0.707], ["O", "2a", 0.5773, 0.2659, 1.003], ["O", "2a", 0.909, 0.227, 0.4996], ["O", "2a", 0.9831, 0.4636, 0.7997]], "relaxed_in": "r²SCAN+U (U = 1 eV on Cr and 3 eV on W)", "starting_structure": "a calculated one from the Alexandria database", "slab": {"atoms": 60, "thickness_A": 16.5, "surface_cell": {"a": 5.61, "b": 7.76, "gamma": 90.0}}}, "ground_state": {"method": "r²SCAN+U", "program": "dft", "energy_above_hull_meV_per_atom": 74, "magnetic_order": "ferrimagnetic"}, "notes_on_the_results": {"notes": ["Those differ slightly, which adds to the error of any difference between the runs, and can by itself fail a check.", "In HSE06 the crystal and the slab may have their open shells in different states, so its band edges are less sure.", "In the slab's middle, the orbitals that have a U started from the crystal's own filling. Near its faces they went on from a thinner slab's, which had started from that too. The free atoms were slightly shaken. Some or all of the outer Cr and W ions ended in another filling than the crystal's. The outer ions' other fillings weren't searched, and one may lie lower.", "Another cut of this face, which the learned potential puts about as low or lower, wasn't calculated to the end or failed a check.", "The remaining notes are on the crystal's structure and ground state.", "The lowest calculated mixture of competing phases rests on the fitted energy of W, with which that metal's compounds are usually off by 0.1 eV for each of its atoms, and seldom by over 0.3. Alloys and other metal-rich compounds of W are left out in r²SCAN+U, and one of them might lower the mixture.", "In rougher runs, whose k-points may differ, another magnetic order lies only 2.5 meV per Cr or W atom above the one that is given, and has a gap in r²SCAN+U that is about 0.5 eV wider."]}, "run_times": {"this_property": ["The learned potential PET-OMat, first guess at the structure, which DFT may not use (20 atoms): 13 s on 4 vCPUs (Intel Xeon).", "The learned potential PET-OMat, screening and relaxations of candidate slabs, 4 runs (at most 96 atoms): from 84 s (1 face) to 5.3 min (14 faces) on 16 vCPUs, summing to 11 min.", "r²SCAN+U single point, 22 runs (spin-polarised): from 14 s (20 atoms, 60 k-points) to 48 min (60 atoms, 100 k-points, cell with vacuum) on 16 vCPUs, summing to 2.1 h.", "r²SCAN+U single point, 2 runs (100 atoms, 60 k-points, spin-polarised, cell with vacuum): 23 to 24 min each on 32 vCPUs (Intel Xeon).", "r²SCAN+U single point, 2 runs (spin-polarised, cell with vacuum): 2.2 h (60 atoms, 100 k-points) and 3.4 h (100 atoms, 60 k-points) on 32 vCPUs (Intel Xeon).", "r²SCAN+U single point (100 atoms, 12 k-points, spin-polarised, cell with vacuum): 52 min on 16 vCPUs (AMD EPYC).", "r²SCAN+U relaxation in a fixed cell, 12 runs (spin-polarised): from 53 s (20 atoms, 60 k-points, 6 steps) to 14 min (60 atoms, 28 k-points, cell with vacuum, 6 steps) on 16 vCPUs (Intel Xeon), summing to 57 min.", "r²SCAN+U relaxation in a fixed cell (100 atoms, 28 k-points, spin-polarised, cell with vacuum, 11 steps): 46 min on 32 vCPUs (Intel Xeon).", "r²SCAN+U single point with band energies, 2 runs (60 atoms, bands at 29 k-points, spin-polarised, cell with vacuum): 2.1 min (12 k-points) and 6.8 min (20 k-points) on 16 vCPUs.", "r²SCAN+U single point with band energies (20 atoms, 36 k-points, bands at 1 k-point, spin-polarised): 22 s on 4 vCPUs (Intel Xeon).", "HSE06 single point with band energies, 2 runs (20 atoms, 36 k-points, bands at 4 k-points, spin-polarised): 83 s to 1.9 min each on 16 vCPUs (Intel Xeon).", "PBEsol+U single point, 2 runs (20 atoms, 12 k-points, spin-polarised): 16 to 18 s each on 4 vCPUs (AMD EPYC).", "PBEsol+U search for the lowest filling of the orbitals (20 atoms, 12 k-points, spin-polarised, light settings): 2.3 min on 4 vCPUs (AMD EPYC).", "HSE06 single point, 2 runs (40 atoms, spin-polarised, cell with vacuum): 53 min (9 k-points) and 70 min (6 k-points) on 16 vCPUs (Intel Xeon).", "HSE06 single point, unfinished (60 atoms, 12 k-points, spin-polarised, cell with vacuum): 20 h on 16 vCPUs (Intel Xeon).", "Together these used 649 vCPU-hours.", "These runs were for 7 cuts of its faces together."]}}